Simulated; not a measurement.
{"formula": "Rh6IrGa", "space_group": "P4/mmm", "property": "orbital make-up of the electronic states", "method": {"name": "r²SCAN, with Löwdin's projections of the states", "program": "our DFT code", "known_error": "In our tests on 61 crystals, our DFT code and VASP agreed within 0.05 eV on a centre and 1 point on a share nine times in ten, but another choice of orbitals often changes a share by 10 to 60% of itself, and typically moves a centre by 0.1 eV, or by 0.3 for an early metal's d and 0.7 for a metal's p."}, "notes": ["Our DFT code projects the states on free atoms' orbitals, made orthogonal by Löwdin's method, and our own script averages over energy, so counts and shares are approximate.", "A shell's centre is the mean energy of the middle 80% of its filled states, over all its element's atoms, and its marks are the means around their 10% and 90% points. Its count includes its share of the bonds, so a formally empty shell has one too.", "Energies are from the Fermi level, and states are counted down to −12 eV, or −17 for Ga 4s and Ga 4p. A shell may have gaps between its marks, so its centre is a mean and needn't be a level. Weight in a distant band can pull a mark far out, and the centre too.", "Densities of states are of both spins, and are converged to about 5%, except beside narrow peaks and in dips. Those at the Fermi level are averaged over about 0.1 eV, so beside a steep edge they take in its tail.", "The rest of the states lies in shells that aren't named, such as most elements' outer s, or in no orbital, as between the atoms. Most metals' empty p shells aren't projected on, so their neighbours' counts and shares take in part of that weight.", "These states are calculated without spin–orbit coupling, which would split Ir 5d."], "structure": {"cell": {"a": 3.804, "c": 7.63}, "sites": [["Rh", "1a", 0, 0, 0], ["Rh", "1b", 0, 0, 0.5], ["Rh", "4i", 0, 0.5, 0.2465], ["Ir", "1c", 0.5, 0.5, 0], ["Ga", "1d", 0.5, 0.5, 0.5]], "relaxed_in": "r²SCAN", "starting_structure": "a calculated one from the Alexandria database"}, "values": {"filled_shells": {"Rh 4d": {"electrons_per_atom": 8.2, "centre_eV": -3.02, "lower_mark_eV": -5.6, "upper_mark_eV": -0.7}, "Ir 5d": {"electrons_per_atom": 7.7, "centre_eV": -3.85, "lower_mark_eV": -6.0, "upper_mark_eV": -0.9}, "Ga 4s": {"electrons_per_atom": 1.2, "centre_eV": -7.38, "lower_mark_eV": -9.0, "upper_mark_eV": -2.1}, "Ga 4p": {"electrons_per_atom": 2.2, "centre_eV": -4.06, "lower_mark_eV": -6.3, "upper_mark_eV": -1.5}}, "states_at_the_fermi_level_per_eV_per_atom": 0.78, "mean_states_per_eV_per_atom_in_ranges_from_the_fermi_level": {"−1.5 to 0 eV": 1.24, "−0.3 to 0 eV": 0.78, "0 to 0.3 eV": 0.92, "0 to 1.5 eV": 0.86}, "shares_at_the_fermi_level_percent": {"Rh 4d": 77, "Ir 5d": 16, "Ga 4p": 2, "the rest": 4}, "states_at_the_fermi_level_per_eV_per_atom_of_its_element": {"Rh 4d": 0.8, "Ir 5d": 1.0, "Ga 4s": 0.018, "Ga 4p": 0.11}}, "ground_state": {"method": "r²SCAN", "program": "our DFT code", "energy_above_hull_meV_per_atom": 10, "magnetic_order": "none"}, "notes_on_the_results": {"notes": ["Within 1.5 eV of the Fermi level the density of states, per eV and atom and averaged over about 0.1 eV, is highest (1.72) at −1.25 eV. Within 1.5 eV of the Fermi level it is lowest (0.35) at +1.40 eV."]}, "run_times": {"this_property": ["Our DFT code, r²SCAN single point with density of states (8 atoms, 405 k-points, 2,601-point k-mesh for the density of states): 89 s on 4 vCPUs (Intel Xeon)."]}}